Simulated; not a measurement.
{"formula": "KSrPO4", "space_group": "Pnma", "property": "elastic stiffness", "method": {"name": "r²SCAN, from the stresses under strains of about 1% with the atoms relaxed, at 0 K", "program": "dft", "known_error": "In our tests of r²SCAN on semiconductors and insulators without moments, the bulk modulus was typically 6% from the measured one (167 crystals), and the shear modulus 4%, mostly too high (57)."}, "notes": ["The constants are the independent ones, in Voigt's notation, with x along a and y in the plane of a and b.", "The first three moduli are a polycrystal's, as Hill's means of Reuss's and Voigt's bounds, and they give the sound speeds and the Debye temperature. The hydrostatic bulk modulus is a single crystal's, in the limit of zero pressure. The minimum conductivity is Cahill's estimate of what vibrations alone would carry in the same solid fully disordered, at high temperature, and isn't the crystal's.", "An elastically stable crystal can still have unstable vibrations.", "The remaining notes are on the crystal's structure and ground state.", "The gap in r²SCAN is typically 20 to 30% too narrow, by our tests."], "structure": {"cell": {"a": 7.347, "b": 5.549, "c": 9.631}, "sites": [["K", "4c", 0.1571, 0.25, 0.085], ["Sr", "4c", 0.4964, 0.25, 0.8035], ["P", "4c", 0.2279, 0.25, 0.4173], ["O", "4c", 0.0184, 0.25, 0.4237], ["O", "4c", 0.3059, 0.25, 0.5671], ["O", "8d", 0.207, 0.5215, 0.8402]], "relaxed_in": "r²SCAN", "starting_structure": "a measured one from the Crystallography Open Database"}, "values": {"bulk_modulus_GPa": 69.6, "shear_modulus_GPa": 33.4, "young_modulus_GPa": 86.3, "poisson_ratio": 0.29, "elastically_stable": true, "elastic_constants_GPa": {"C11": 130, "C12": 39.5, "C13": 38.6, "C22": 123, "C23": 43.9, "C33": 129, "C44": 15.8, "C55": 36.9, "C66": 39.6}, "density_g_per_cm3": 3.75, "hydrostatic_bulk_modulus_GPa": 69.6, "bulk_modulus_bounds_GPa": [69.6, 69.6], "shear_modulus_bounds_GPa": [30.9, 35.8], "universal_anisotropy_index": 0.8, "bulk_over_shear_modulus": 2.09, "young_moduli_along_x_y_z_GPa": [112, 103, 109], "linear_compressibilities_along_x_y_z_per_TPa": [4.83, 4.91, 4.63], "longitudinal_sound_speed_km_per_s": 5.52, "transverse_sound_speed_km_per_s": 2.98, "mean_sound_speed_km_per_s": 3.33, "debye_temperature_K": 411, "minimum_lattice_thermal_conductivity_W_per_m_K": 1.1}, "measured": ["The measured bulk modulus is 60 GPa, fitted with a pressure derivative of 7.2, by x-ray diffraction under pressure, on a powder (Errandonea et al., Crystal Growth & Design, 2023).", "A bulk modulus that is fitted to volumes under pressure depends on how fast the fit lets it rise with pressure, and can be off by several per cent. At room temperature it also tends to lie below its value at 0 K.", "Measured: bulk modulus 60 GPa (orthorhombic, high-pressure powder XRD)."], "ground_state": {"method": "r²SCAN", "program": "dft", "energy_above_hull_meV_per_atom": 0, "magnetic_order": "none"}, "run_times": {"this_property": ["r²SCAN relaxation in a fixed cell for the elastic constants, 7 runs (28 atoms, 48 k-points): from 11 s (1 step) to 21 s (5 steps) on 16 vCPUs (AMD EPYC), summing to 2.1 min."]}}